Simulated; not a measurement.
{"formula": "BaMoO4", "space_group": "I4_1/a", "property": "lattice thermal conductivity", "of": {"temperature_K": 600}, "method": {"name": "the phonons' Boltzmann equation with three-phonon, four-phonon and isotope scattering, and wave-like tunnelling between branches, on forces from r²SCAN", "program": "The DFT code, phono3py 4.13 and FourPhonon 1.3, with our own scripts for the force constants", "known_error": "In our test of r²SCAN near 300 K on 7 crystals with such strongly damped phonons, it was typically a factor of 1.4 from the measured value, and mostly too low."}, "notes": ["The conductivity is a mean over directions, for the perfect lattice as it is at 0 K, whether or not that survives to this temperature.", "The force constants were fitted to the forces in 118 randomly displaced supercells, with Born charges found by perturbation theory with r²SCAN.", "The strongest bonds set the cubic forces' share, which says little of a loosely held atom.", "The carriers' medians are weighted by the heat that each mode carries, and that of the free path needn't be the product of the other two. These medians follow whichever modes still carry the heat, so more scattering can raise them.", "Branches are counted from the lowest at each wavevector.", "The phonons' mesh has 810 wavevectors, and a listed mode's share of the heat is that of all its equivalent wavevectors together. The modes nearest Γ also stand for the longer waves that the mesh misses, so their shares, and those of the lowest frequencies, depend on the mesh. The four-phonon rates are sampled at random, so the lifetime and share of a mode that is scattered mostly that way can be far off.", "Tunnelling between branches is in the conductivity, and is left out of the shares of the heat and of the medians. Tunnelling isn't calculated again for any figure in grains, with one isotope or without four-phonon scattering.", "The grains' walls are taken to scatter every phonon.", "Wavevectors q are in the reciprocal axes of the conventional cell.", "The remaining notes are on the crystal's structure and ground state.", "In a wide-gap oxide of Ti, V, Nb, Ta, Mo or W, the gap in r²SCAN is typically 0 to 15% below the measured edge of absorption, by our tests."], "caution": "Some of these results are doubtful; see the notes after them.", "values": {"conductivity_W_per_m_K": 1.4, "conductivity_by_axis_W_per_m_K": {"a": 1.5, "b": 1.5, "c": 1.3}, "isotopically_pure_conductivity_W_per_m_K": 1.4, "conductivity_in_100_nm_grains_W_per_m_K": 1.3, "lattice_thermal_diffusivity_mm2_per_s": 0.62, "isochoric_heat_capacity_MJ_per_m3_K": 2.27, "heat_carriers": {"median_free_path_nm": 6.9, "median_speed_km_per_s": 2.2, "median_lifetime_ps": 2.7, "percent_of_heat_capacity_that_carries_half_the_heat": 1.3}, "frequency_below_which_heat_is_carried_cm-1": {"50%": 50, "90%": 193}, "percent_of_heat_by_frequency_cm-1": {"0 to 50": 50, "50 to 100": 32, "100 to 150": 7, "150 to 200": 2, "200 to 250": 0, "250 to 300": 1, "300 to 350": 3, "350 to 400": 2, "over 400": 5}, "percent_of_heat_by_branch": {"1": 25, "2": 23, "3": 23, "4": 3, "5": 4, "6": 4, "7 to 36": 19}, "modes_that_carry_the_most_heat": [{"branch": 3, "at": "q = (1/9, 0, 0)", "equivalent_wavevectors": 4, "frequency_cm-1": 30, "speed_km_per_s": 4.5, "lifetime_ps": 10, "percent_of_heat": 4.0}, {"branch": 3, "at": "q = (1/9, 0, 1/5)", "equivalent_wavevectors": 8, "frequency_cm-1": 37, "speed_km_per_s": 4.3, "lifetime_ps": 6.8, "percent_of_heat": 3.9}, {"branch": 2, "at": "q = (1/9, 0, 0)", "equivalent_wavevectors": 4, "frequency_cm-1": 17, "speed_km_per_s": 3.3, "lifetime_ps": 13, "percent_of_heat": 2.7}, {"branch": 1, "at": "q = (1/9, 1/9, 0)", "equivalent_wavevectors": 4, "frequency_cm-1": 17, "speed_km_per_s": 2.8, "lifetime_ps": 22, "percent_of_heat": 2.6}, {"branch": 2, "at": "q = (1/9, 0, 1/5)", "equivalent_wavevectors": 8, "frequency_cm-1": 22, "speed_km_per_s": 2.7, "lifetime_ps": 8.8, "percent_of_heat": 1.9}, {"branch": 3, "at": "q = (0, 0, 1/5)", "equivalent_wavevectors": 2, "frequency_cm-1": 22, "speed_km_per_s": 4.1, "lifetime_ps": 17, "percent_of_heat": 1.9}, {"branch": 1, "at": "q = (1/9, 0, 0)", "equivalent_wavevectors": 4, "frequency_cm-1": 16, "speed_km_per_s": 2.4, "lifetime_ps": 17, "percent_of_heat": 1.9}, {"branch": 3, "at": "q = (1/9, 1/9, 1/5)", "equivalent_wavevectors": 8, "frequency_cm-1": 48, "speed_km_per_s": 4.1, "lifetime_ps": 3.8, "percent_of_heat": 1.8}], "heat_capacity_weighted_anharmonic_linewidth_percent_of_frequency": 5.4, "that_linewidth_without_four_phonon_scattering_percent": 3.3, "cubic_forces_at_classical_thermal_displacements_percent_of_harmonic": 21, "four_phonon_percent_of_heat_carrying_phonons_scattering": 23, "tunnelling_percent_of_conductivity": 25}, "structure": {"origin_choice": 2, "cell": {"a": 5.615, "c": 12.761}, "sites": [["Ba", "4a", 0, 0.25, 0.125], ["Mo", "4b", 0, 0.25, 0.625], ["O", "16f", 0.1209, 0.0177, 0.7025]], "relaxed_in": "r²SCAN", "starting_structure": "a measured one from the Crystallography Open Database"}, "ground_state": {"method": "r²SCAN", "program": "dft", "energy_above_hull_meV_per_atom": 0, "magnetic_order": "none"}, "notes_on_the_results": {"notes": ["The conductivity would be 38% higher without four-phonon scattering, and unchanged in the relaxation-time approximation.", "Our own correction for the longest sound waves, which phono3py's mesh samples poorly, gives 8% of the conductivity.", "At 600 K its phonons are strongly damped. Heat then also shifts their frequencies, which is left out, and can change the value by a third or more.", "A separate calculation of its harmonic spectrum, by frozen waves, found no imaginary mode at its own wavevectors.", "The remaining notes are on the crystal's structure and ground state.", "Learned potentials relaxed some other structures of this formula and put them higher, and DFT didn't calculate them, so one may still be lower."]}, "run_times": {"this_property": ["Drawing of randomly displaced supercells: 1 s on 4 vCPUs (AMD EPYC).", "r²SCAN single point, 56 runs: from 8 s (48 atoms, 2×2×2 k-mesh) to 37 s (60 atoms, 9 k-points) on 16 vCPUs, summing to 12 min.", "r²SCAN single point, 66 runs: from 11 s (36 atoms, 4 k-points) to 67 s (60 atoms, 4 k-points) on 4 vCPUs, summing to 33 min.", "r²SCAN DFPT permittivity and Born charges with their ground state (12 atoms, 4×4×4 k-mesh): 48 s on 16 vCPUs (Intel Xeon).", "phono3py and FourPhonon, phonon Boltzmann transport with three-phonon scattering and randomly sampled four-phonon processes, after a fit of force constants to given forces (12 atoms, 810 three-phonon q-points): 2.9 min on 16 vCPUs (AMD EPYC).", "Together these used 6.4 vCPU-hours."]}}